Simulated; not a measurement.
{"material": "amorphous SiO₂/largely crystalline HfO₂ with an oxide layer of 50% Ga and 50% V", "family": "dipole layers between amorphous silica and largely crystalline hafnia", "design": {"dopant": "V", "codopant": "Ga", "share": 50}, "added_cations_1e14_per_cm2": {"Ga": 3.63, "V": 3.63}, "method": "Learned potentials made this structure. NEP89 quenched the two films, and PET-MAD relaxed them, and then, with every mass set to 25 u, melted the middle of the stack at 5000 K, held it at 3200 K for 4.5 ps, cooled it to 1400 K in 9 ps and then to 100 K, and relaxed it. r²SCAN at 500 eV (PAW, Γ point, dipole correction) then relaxed it for up to 12 steps, towards 0.12 eV/Å. Atoms tagged 0 stayed where the potentials put them, and those tagged 2 moved as one body. The undoped stacks' and crystalline oxides' values were calculated beforehand in the DFT code, with the same PAW files. A threshold shift is the vacuum step of a blank, which is the same stack with a layer of HfO₂, less this stack's.", "check_against_measurements": "This method missed its check: for six elements, differences between mean shifts were 0.32 V off, where 0.25 was allowed and predicting no change gives 0.44. That supports a large change's direction, and not its size. The other quantities are unchecked. No measured shift was compared for Ga. No measured shift was compared for V.", "limits": "There is no silicon channel, gate metal or fixed charge, and the layer was put at the interface by hand. The potentials have no explicit long-range electrostatics. PET-MAD's energies favour large dipoles more than r²SCAN's do, so it probably exaggerates differences between layers. The slab's free faces can set its gap. The melt's height is fixed by an assumed volume for each oxide, which the added thickness mostly repeats.", "note": "This is one small glass. Its step scatters from glass to glass by 0.6 to 1.2 V, depending on the layer, so only the mean of many is a prediction. A state's shares are as the DFT code divides it among the atoms, and another division would give other shares.", "zero_of_the_shifts": "The blank only adds HfO₂ to HfO₂, which should shift nothing, yet its vacuum step lies 0.26 ± 0.05 V from that of the stack with no layer, for an unknown cause. So the zero of these shifts is unsure by about that much, and those from the blank were mostly more negative than the measured ones. This layer's mean shift is negative from the blank and positive from the stack with no layer, so the calculation doesn't show which way it moves a threshold.", "threshold_shift_of_all_cells_V": {"mean": -0.063, "standard_error": 0.073, "cells": 124, "mean_from_the_stack_with_no_layer": 0.216}, "r2SCAN": {"vacuum_step_hafnia_less_silica_eV": -0.833, "slab_gap_eV": 2.128, "highest_filled_state_shares": {"Si": 0.0, "O": 0.92, "Hf": 0.04, "V": 0.03, "Ga": 0.0}, "lowest_empty_state_shares": {"Si": 0.0, "O": 0.28, "Hf": 0.03, "V": 0.68, "Ga": 0.01}, "threshold_shift_V": -1.084, "largest_force_left_eV_per_angstrom": 0.101, "dopants": {"Ga": {"effective_coordination_number": 3.85, "oxygen_bond_angstrom": 1.851, "share_of_its_oxygens_on_Si": 0.13, "share_of_its_oxygens_on_Hf": 0.73}, "V": {"effective_coordination_number": 4.03, "oxygen_bond_angstrom": 1.731, "share_of_its_oxygens_on_Si": 0.18, "share_of_its_oxygens_on_Hf": 0.71}}, "Si_O_Si_bridges": 43, "oxygens_on_one_Si": 10, "O_O_bonds": 0}, "structure_from_the_learned_potentials": {"cell_angstrom": [10.5, 10.5, 29.0], "elements": "Si Si O O Si O Si O O O O O Si O O O Si O O O O Si O O Si O O O O O Si O O O O O O Si O O Si O O O Si O O O O O O Si O Si O O O Si O Si Si O Si Si Si Si Si O Si O Si O O O O Hf O Hf O O Hf O O Hf Hf Hf O Hf Hf O Hf O O O O O O O O Hf Hf O O O Hf Hf O Hf O O O O O Hf O O Hf Hf O O O Hf O O O O O Hf O O O Hf Hf O O O O Hf Hf Hf O O O O O O V Ga O O V Ga O O Ga O O O Ga O O V O O V O O O", "tags": "111011001010100101001111001110011000111011100111001000000111101000000110222122221111121121111222212122212212221121122211112111211122212211212121111111111111111111111111", "positions_angstrom": [[9.663, 6.835, 11.755], [10.035, 3.688, 11.643], [9.469, 7.32, 10.16], [8.092, 8.083, 7.724], [0.178, 2.66, 9.01], [10.354, 3.979, 15.755], [3.524, 4.917, 7.749], [3.116, 3.634, 6.805], [1.336, 9.604, 9.987], [4.098, 6.416, 5.257], [4.141, 3.282, 11.291], [0.769, 2.7, 5.828], [0.378, 0.132, 10.814], [2.774, 8.664, 6.227], [2.64, 6.227, 7.39], [7.618, 1.422, 9.736], [5.498, 5.743, 5.89], [0.149, 3.806, 10.136], [1.29, 6.825, 5.302], [4.812, 10.078, 5.821], [3.726, 8.678, 10.358], [4.428, 4.7, 10.515], [0.695, 7.242, 12.258], [2.972, 0.969, 10.292], [6.309, 0.128, 6.016], [5.06, 5.32, 7.396], [9.739, 5.049, 17.817], [5.781, 8.569, 11.869], [3.331, 4.686, 9.321], [6.863, 2.955, 7.459], [2.055, 2.389, 6.784], [5.155, 1.967, 9.23], [5.913, 7.22, 9.512], [10.346, 6.828, 7.643], [1.585, 2.335, 8.342], [8.13, 5.674, 8.737], [9.35, 10.24, 11.186], [8.308, 1.033, 11.179], [4.955, 0.721, 11.624], [6.619, 6.899, 5.833], [6.181, 3.78, 15.121], [0.748, 3.317, 12.687], [8.691, 7.428, 12.925], [3.594, 10.123, 8.256], [2.75, 7.057, 5.996], [7.17, 6.082, 11.381], [5.901, 4.563, 9.835], [7.293, 0.39, 12.273], [6.418, 1.572, 5.256], [9.166, 7.465, 5.402], [5.12, 2.585, 15.088], [3.431, 10.082, 6.65], [10.021, 4.987, 5.891], [7.791, 7.989, 6.116], [2.642, 0.963, 6.286], [6.151, 4.342, 5.282], [6.517, 0.387, 7.601], [4.933, 7.674, 10.746], [10.418, 1.294, 9.779], [2.916, 9.937, 9.716], [4.33, 1.795, 10.616], [9.66, 3.036, 7.811], [6.861, 5.869, 9.814], [9.029, 7.041, 8.563], [10.364, 6.546, 6.032], [6.956, 3.012, 5.826], [6.589, 1.735, 8.486], [8.534, 3.008, 5.429], [9.867, 3.431, 6.237], [9.568, 5.19, 11.96], [5.855, 10.174, 12.424], [7.341, 9.453, 5.563], [6.002, 7.376, 23.738], [8.394, 9.125, 21.73], [3.194, 0.375, 23.685], [5.768, 9.03, 15.515], [5.673, 2.126, 21.927], [9.811, 0.372, 22.216], [6.001, 0.376, 23.738], [3.145, 9.127, 21.728], [1.204, 4.534, 17.222], [7.707, 3.779, 17.997], [6.749, 6.093, 18.837], [6.942, 6.459, 13.334], [0.997, 8.367, 17.231], [7.146, 9.125, 23.315], [9.263, 7.22, 20.093], [8.367, 2.309, 19.634], [4.56, 7.376, 22.211], [6.744, 1.29, 18.834], [4.043, 6.198, 16.106], [5.273, 10.424, 17.026], [4.322, 2.67, 17.858], [5.673, 5.625, 21.926], [3.144, 2.127, 21.728], [0.752, 0.372, 23.741], [3.144, 5.629, 21.729], [1.873, 2.36, 17.146], [8.442, 3.877, 23.69], [8.48, 5.362, 19.539], [1.897, 5.623, 23.316], [6.001, 3.877, 23.739], [0.422, 9.124, 21.928], [4.351, 7.424, 20.1], [7.147, 5.625, 23.316], [1.897, 2.124, 23.316], [2.546, 1.938, 14.427], [7.146, 2.125, 23.316], [0.752, 3.874, 23.744], [3.192, 3.876, 23.684], [1.834, 4.144, 19.143], [4.234, 5.693, 18.171], [8.394, 2.127, 21.731], [2.208, 9.366, 19.813], [5.052, 7.792, 16.992], [3.194, 7.376, 23.687], [9.81, 7.373, 22.216], [4.561, 3.877, 22.212], [4.28, 3.894, 20.107], [1.66, 7.399, 20.134], [0.272, 9.185, 18.915], [2.823, 5.958, 19.678], [0.422, 5.624, 21.929], [9.058, 8.008, 17.435], [9.653, 3.769, 20.121], [5.648, 4.801, 16.309], [0.421, 2.124, 21.931], [2.907, 2.407, 19.364], [1.841, 6.398, 17.489], [2.722, 8.956, 17.989], [0.754, 7.374, 23.741], [1.898, 9.122, 23.315], [9.81, 3.873, 22.217], [1.803, 0.825, 19.697], [8.443, 7.376, 23.69], [8.443, 0.374, 23.688], [4.397, 0.248, 19.832], [8.836, 9.027, 19.446], [4.561, 0.377, 22.213], [5.65, 4.192, 18.557], [5.672, 9.126, 21.925], [9.169, 0.428, 20.052], [8.394, 5.628, 21.731], [2.875, 4.492, 15.937], [5.486, 7.24, 14.545], [8.936, 2.464, 11.747], [1.142, 1.817, 13.535], [3.534, 2.714, 16.021], [5.352, 10.083, 13.939], [6.692, 9.065, 18.986], [8.826, 7.742, 15.752], [5.536, 7.43, 18.726], [0.709, 10.036, 16.293], [6.984, 3.807, 20.16], [0.498, 1.27, 16.525], [2.72, 7.211, 14.901], [6.397, 4.616, 13.755], [9.53, 2.084, 17.483], [1.262, 7.257, 13.924], [0.045, 7.602, 15.293], [10.471, 1.538, 14.687], [8.955, 3.582, 16.684], [7.717, 3.259, 15.502], [4.354, 6.183, 11.295], [5.678, 0.031, 18.659], [8.032, 6.356, 15.338], [7.74, 9.032, 15.34], [1.092, 0.584, 12.229]]}, "structure_after_r2SCAN": {"cell_angstrom": [10.5, 10.5, 29.0], "elements": "Si Si O O Si O Si O O O O O Si O O O Si O O O O Si O O Si O O O O O Si O O O O O O Si O O Si O O O Si O O O O O O Si O Si O O O Si O Si Si O Si Si Si Si Si O Si O Si O O O O Hf O Hf O O Hf O O Hf Hf Hf O Hf Hf O Hf O O O O O O O O Hf Hf O O O Hf Hf O Hf O O O O O Hf O O Hf Hf O O O Hf O O O O O Hf O O O Hf Hf O O O O Hf Hf Hf O O O O O O V Ga O O V Ga O O Ga O O O Ga O O V O O V O O O", "tags": "111011001010100101001111001110011000111011100111001000000111101000000110222122221111121121111222212122212212221121122211112111211122212211212121111111111111111111111111", "positions_angstrom": [[9.835, 6.718, 11.656], [10.044, 3.589, 11.631], [9.55, 7.274, 10.122], [8.092, 8.083, 7.724], [0.172, 2.652, 8.993], [10.707, 3.711, 15.299], [3.524, 4.917, 7.749], [3.116, 3.634, 6.805], [1.277, 9.57, 9.78], [4.098, 6.416, 5.257], [4.094, 3.275, 11.259], [0.769, 2.7, 5.828], [0.302, 0.038, 10.645], [2.774, 8.664, 6.227], [2.64, 6.227, 7.39], [7.593, 1.433, 9.737], [5.498, 5.743, 5.89], [0.12, 3.787, 10.122], [1.29, 6.825, 5.302], [4.812, 10.078, 5.821], [3.608, 8.597, 10.315], [4.416, 4.691, 10.508], [0.935, 6.927, 11.964], [2.964, 0.921, 10.285], [6.309, 0.128, 6.016], [5.06, 5.32, 7.396], [10.122, 4.759, 17.342], [5.809, 8.673, 11.549], [3.325, 4.684, 9.312], [6.863, 2.955, 7.459], [2.055, 2.389, 6.784], [5.128, 1.98, 9.183], [5.807, 7.158, 9.373], [10.346, 6.828, 7.643], [1.585, 2.335, 8.342], [8.13, 5.674, 8.737], [9.282, 10.152, 11.03], [8.286, 0.978, 11.151], [4.999, 0.793, 11.586], [6.619, 6.899, 5.833], [6.526, 3.364, 14.688], [0.815, 3.186, 12.574], [8.969, 7.353, 12.879], [3.594, 10.123, 8.256], [2.75, 7.057, 5.996], [7.232, 6.222, 11.233], [5.907, 4.544, 9.864], [7.304, 0.348, 12.27], [6.418, 1.572, 5.256], [9.166, 7.465, 5.402], [5.448, 2.186, 14.636], [3.431, 10.082, 6.65], [10.021, 4.987, 5.891], [7.791, 7.989, 6.116], [2.642, 0.963, 6.286], [6.151, 4.342, 5.282], [6.517, 0.387, 7.601], [4.897, 7.662, 10.645], [10.363, 1.266, 9.697], [2.877, 9.901, 9.68], [4.306, 1.796, 10.571], [9.66, 3.036, 7.811], [6.814, 5.878, 9.723], [9.029, 7.041, 8.563], [10.364, 6.546, 6.032], [6.956, 3.012, 5.826], [6.589, 1.735, 8.486], [8.534, 3.008, 5.429], [9.867, 3.431, 6.237], [9.497, 5.083, 11.983], [5.845, 10.149, 12.291], [7.341, 9.453, 5.563], [6.378, 7.072, 23.244], [8.77, 8.82, 21.236], [3.57, 0.071, 23.191], [6.001, 8.702, 15.131], [6.048, 1.821, 21.432], [10.187, 0.067, 21.722], [6.377, 0.072, 23.244], [3.52, 8.822, 21.234], [1.565, 4.208, 16.783], [8.087, 3.549, 17.513], [7.104, 5.796, 18.361], [7.318, 6.057, 13.176], [1.383, 8.036, 16.767], [7.521, 8.82, 22.821], [9.609, 6.929, 19.586], [8.769, 1.998, 19.149], [4.936, 7.071, 21.717], [7.171, 1.014, 18.251], [4.373, 5.838, 15.691], [5.562, 10.117, 16.613], [4.693, 2.335, 17.385], [6.048, 5.32, 21.432], [3.52, 1.822, 21.234], [1.128, 0.068, 23.247], [3.52, 5.324, 21.235], [2.233, 2.05, 16.75], [8.818, 3.572, 23.196], [8.842, 5.066, 19.055], [2.273, 5.318, 22.822], [6.377, 3.572, 23.245], [0.798, 8.82, 21.434], [4.703, 7.117, 19.617], [7.522, 5.32, 22.822], [2.273, 1.819, 22.822], [2.75, 1.678, 14.046], [7.522, 1.82, 22.822], [1.128, 3.569, 23.25], [3.568, 3.571, 23.19], [2.213, 3.824, 18.693], [4.598, 5.335, 17.71], [8.769, 1.822, 21.237], [2.514, 9.026, 19.366], [5.355, 7.458, 16.582], [3.569, 7.071, 23.193], [10.185, 7.069, 21.722], [4.936, 3.572, 21.718], [4.662, 3.571, 19.629], [1.989, 7.05, 19.647], [0.634, 8.864, 18.434], [3.188, 5.632, 19.199], [0.797, 5.319, 21.435], [9.391, 7.847, 16.914], [10.028, 3.474, 19.628], [5.993, 4.421, 15.845], [0.797, 1.819, 21.437], [3.293, 2.074, 18.911], [2.259, 6.06, 17.007], [3.083, 8.627, 17.564], [1.129, 7.069, 23.247], [2.274, 8.818, 22.821], [10.185, 3.568, 21.723], [2.167, 0.499, 19.216], [8.818, 7.071, 23.196], [8.819, 0.07, 23.194], [4.828, 0.052, 19.386], [9.194, 8.733, 18.952], [4.937, 0.072, 21.719], [6.016, 3.868, 18.08], [6.048, 8.822, 21.431], [9.552, 0.122, 19.566], [8.769, 5.323, 21.237], [3.223, 4.146, 15.461], [5.797, 6.864, 14.164], [8.964, 2.368, 11.741], [1.265, 1.629, 13.303], [3.876, 2.37, 15.58], [5.276, 9.844, 13.751], [7.037, 8.785, 18.524], [9.15, 7.5, 15.245], [5.921, 7.148, 18.287], [1.16, 9.717, 15.819], [7.365, 3.487, 19.661], [0.873, 0.904, 16.239], [3.1, 6.997, 14.536], [6.737, 4.193, 13.316], [9.918, 1.81, 17.112], [1.65, 7.002, 13.57], [0.412, 7.277, 14.902], [10.664, 1.252, 14.479], [9.327, 3.274, 16.238], [8.072, 2.88, 15.08], [4.347, 6.181, 11.258], [6.065, -0.223, 18.198], [8.389, 6.034, 15.098], [7.952, 8.736, 14.911], [1.073, 0.402, 12.038]]}, "run_times": ["melt and quench of 2 cells with the learned potential PET-MAD, 64 runs (168 atoms): 2,579 to 6,578 s each on 4 vCPUs (AMD EPYC, Intel Xeon).", "r²SCAN relaxation, 128 runs (168 atoms): 126 to 1,663 s each on 16 vCPUs (AMD EPYC, Intel Xeon).", "HSE06 single point, 4 runs (168 atoms): 616 to 1,709 s each on 16 vCPUs (AMD EPYC, Intel Xeon)."]}